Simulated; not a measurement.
{"formula": "TiNbO4", "space_group": "P2_1/c", "property": "altermagnetism and spin splitting", "method": {"name": "r²SCAN+U (U = 1.4 eV on Ti)", "program": "dft", "known_error": "Its classing of a given order agreed with a second analysis for all 137 antiferromagnets in our tests, so it is as sure as the calculated order and structure."}, "notes": ["The remaining notes are on the crystal's structure and ground state.", "r²SCAN+U can choose the wrong magnetic order, or give one to a crystal that really has none.", "A U can give moments to a compound with one d electron that really has none, as it does the metal SrVO₃, and VO₂, whose ions really pair."], "caution": "The crystal's structure or ground state is in some doubt; see the notes after the results.", "structure": {"cell": {"a": 5.616, "b": 4.728, "c": 5.652, "beta": 114.12}, "sites": [["Ti", "2a", 0, 0, 0], ["Nb", "2d", 0.5, 0, 0.5], ["O", "4e", 0.162, 0.1981, 0.3648], ["O", "4e", 0.3574, 0.7073, 0.665]], "relaxed_in": "r²SCAN+U (U = 1.4 eV on Ti)", "starting_structure": "a calculated one from the Alexandria database"}, "values": {"is_altermagnet": false, "largest_spin_moment_within_a_sphere_μB": 0.66, "best_other_order_less_best_altermagnet_meV_per_magnetic_atom": -17}, "ground_state": {"method": "r²SCAN+U", "program": "dft", "energy_above_hull_meV_per_atom": 6, "magnetic_order": "antiferromagnetic"}, "notes_on_the_results": {"notes": ["In the calculated order, spins are parallel out to 4.73 Å, and opposed in all of the Ti–Ti pairs at 5.62 Å and in none at 5.65 Å. The real crystal's pattern can be another.", "It isn't an altermagnet, since a translation takes one spin's atoms to the other's, which makes the two spins' bands the same at every k-point. Of the orders that were searched, the best altermagnet lies 17 meV per Ti higher. That compares the best order of each sort on the structure and k-points of the search's rougher runs, and so leaves out what each gains by relaxing.", "The remaining notes are on the crystal's structure and ground state.", "The crystal lies 6 meV per atom above another structure of this formula, one from Alexandria in space group C2/m."]}}